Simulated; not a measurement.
{"formula": "In2ZrBr4Cl2", "space_group": "C2/m", "property": "effective masses", "method": {"name": "r²SCAN+rVV10 without spin–orbit coupling or phonons, as the bare bands' conductivity masses, averaged over each edge's carriers at 300 K", "program": "The DFT code and BoltzTraP2 26.3.1", "known_error": "In our tests against HSE06 with spin–orbit coupling, r²SCAN's mean masses were 8% off for the electrons of 12 semiconductors and 13% off for the holes of nine, which were mostly too light."}, "notes": ["A carrier's mass is the harmonic mean over directions.", "The distance to the next band is the least at one k-point, among the states within 0.1 eV of the edge.", "Spin–orbit coupling on its heavy atoms can change the masses markedly.", "Coordinates of k are in the reciprocal axes of the conventional cell.", "The remaining notes are on the crystal's structure and ground state.", "The gap of a halide in r²SCAN+rVV10 is typically 25 to 35% too narrow, by our tests."], "structure": {"cell": {"a": 12.217, "b": 7.386, "c": 7.547, "beta": 127.55}, "sites": [["In", "4i", 0.2441, 0, 0.7392], ["Zr", "2a", 0, 0, 0], ["Br", "8j", 0.0397, 0.2502, 0.7951], ["Cl", "4i", 0.2467, 0, 0.3119]], "relaxed_in": "r²SCAN+rVV10", "starting_structure": "a calculated one from the Alexandria database"}, "values": {"electron_mass_mₑ": 1.6, "electron_masses_by_direction_mₑ": {"along b": 0.94, "at 8° from [10−1]": 1.5, "at 24° from [101]": 7.6}, "electron_density_of_states_mass_mₑ": 2.1, "effective_density_of_conduction_states_at_300_K_per_cm3": 7.9e+19, "conduction_bottom_at": "Γ", "distance_to_the_next_conduction_band_eV": 0.19, "hole_mass_mₑ": 0.71, "hole_masses_by_direction_mₑ": {"at 19° from c": 0.5, "at 19° from the normal to the bc plane": 0.56, "along b": 2.4}, "hole_density_of_states_mass_mₑ": 0.88, "effective_density_of_valence_states_at_300_K_per_cm3": 2.1e+19, "valence_top_at": "zone-boundary point k = (1, 0, 0)", "distance_to_the_next_valence_band_eV": 0.26}, "ground_state": {"method": "r²SCAN+rVV10", "program": "dft", "energy_above_hull_meV_per_atom": 1, "magnetic_order": "none"}, "run_times": {"this_property": ["r²SCAN+rVV10 single point with band energies, 5 runs (9 atoms, 36 k-points): from 4 s (bands at 57 k-points) to 18 s (bands at 320 k-points) on 16 vCPUs, summing to 68 s.", "r²SCAN+rVV10 single point with band energies (9 atoms, 36 k-points, bands at 34 k-points): 10 s on 4 vCPUs (Intel Xeon).", "BoltzTraP2, band interpolation and Boltzmann transport (9 atoms, 5 bands, 605 irreducible k-points): 26 s on 4 vCPUs (Intel Xeon).", "Together these used 21 vCPU-minutes."]}}